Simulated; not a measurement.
{"formula": "PbUO4", "space_group": "C2/c", "property": "band gap", "method": {"name": "HSE06, without phonons or spin–orbit coupling, but for the values that name the coupling", "program": "dft", "known_error": "In our three tests on gaps that end in an empty f level, HSE06 without spin–orbit coupling lay 0 to 1.1 eV above the measured optical gap."}, "notes": ["The change that spin–orbit coupling makes to the gap is from HSE06 made self-consistent with it.", "Coordinates of k are in the reciprocal axes of the conventional cell."], "values": {"band_gap_eV": 3.68, "gap_type": "direct", "valence_top_at": "zone-boundary point k = (0.5, 0.5, −0.5)", "conduction_bottom_at": "zone-boundary point k = (0.5, 0.5, −0.5)", "least_direct_gap_eV": 3.68, "band_gap_with_spin_orbit_eV": 3.31, "gap_type_with_spin_orbit": "indirect, but nearly direct", "least_direct_gap_with_spin_orbit_eV": 3.33}, "structure": {"cell": {"a": 12.541, "b": 5.339, "c": 5.986, "beta": 104.33}, "sites": [["Pb", "4e", 0, 0.2322, 0.25], ["U", "4c", 0.25, 0.25, 0], ["O", "8f", 0.1033, 0.0868, 0.9599], ["O", "8f", 0.192, 0.5197, 0.1824]], "relaxed_in": "r²SCAN", "starting_structure": "a guess, made by putting other elements into another crystal's structure, and relaxing or resizing it with learned potentials"}, "ground_state": {"method": "r²SCAN", "program": "dft", "energy_above_hull_meV_per_atom": 0, "band_gap_eV": 2.21, "band_gap_with_spin_orbit_eV": 1.87, "magnetic_order": "none"}, "run_times": {"this_property": ["HSE06 single point with band energies, 2 runs (12 atoms): 43 s (3×3×3 k-mesh, bands at 1 k-point) and 2.3 min (48 k-points, bands at 6 k-points) on 16 vCPUs (Intel Xeon).", "HSE06+SOC single point with band energies (12 atoms, 3×3×3 k-mesh, bands at 1 k-point): 97 s on 16 vCPUs (AMD EPYC).", "Together these used 74 vCPU-minutes."]}}